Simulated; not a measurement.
{"formula": "Tl3Tm2BiTe6", "space_group": "C2/m", "property": "band gap", "method": {"name": "HSE06, without phonons or spin–orbit coupling", "program": "our DFT code", "known_error": "We have no test on a narrow gap among heavy atoms with 4f electrons in the core, and in our tests on 56 compounds of Tl, Pb or Bi, HSE06 without spin–orbit coupling missed the measured gap by 0.5 eV on average, and was usually too wide."}, "notes": ["Spin–orbit coupling, which is left out, may narrow or close this gap.", "In our tests on 266 insulators with bismuth, it took 0.45 eV off the gap in the median, and up to 1.7.", "Real 4f levels can lie within the gap, and absorb light below it.", "The gap with spin–orbit coupling isn't calculated, since our PAW files with 4f electrons in the core are only scalar-relativistic.", "Coordinates of k are in the reciprocal axes of the conventional cell.", "The remaining notes are on the crystal's structure and ground state.", "Tm is calculated as trivalent, with its 4f electrons held in the core, so their moment and levels are left out. Its PAW file is pslibrary's, regenerated with an added f projector that was set by agreement with VASP.", "Tm's empty 4f level may really lie below the conduction band, and narrow the gap."], "caution": "The crystal's structure or ground state is in some doubt; see the notes after the results.", "structure": {"cell": {"a": 7.649, "b": 13.253, "c": 8.412, "beta": 107.63}, "sites": [["Tl", "2a", 0, 0, 0], ["Tl", "4g", 0, 0.3354, 0], ["Tm", "4h", 0, 0.1672, 0.5], ["Bi", "2d", 0, 0.5, 0.5], ["Te", "4i", 0.2296, 0, 0.7149], ["Te", "8j", 0.2427, 0.3293, 0.7155]], "relaxed_in": "r²SCAN+rVV10", "starting_structure": "a calculated one from the Alexandria database"}, "values": {"band_gap_eV": 0.74, "gap_type": "indirect", "valence_top_at": "zone-boundary point k = (0, 0, 0.5)", "conduction_bottom_at": "zone-boundary point k = (0, 1, 0)", "least_direct_gap_eV": 1.26, "least_direct_gap_at": "zone-boundary point k = (0, 0, 0.5)", "band_gap_with_spin_orbit_eV": null}, "ground_state": {"method": "r²SCAN+rVV10", "program": "our DFT code", "energy_above_hull_meV_per_atom": 5, "band_gap_eV": 0.56, "magnetic_order_without_4f_moments": "none"}, "notes_on_the_results": {"notes": ["The remaining notes are on the crystal's structure and ground state.", "A further run in VASP shows that spin–orbit coupling may open, close or invert a gap in the ground state."]}, "run_times": {"this_property": ["Our DFT code, HSE06 single point with band energies (12 atoms, 36 k-points, bands at 1 k-point): 2.8 min on 16 vCPUs (Intel Xeon)."]}}